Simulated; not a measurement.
{"formula": "CaPtGa2", "space_group": "Cmcm", "property": "relaxed structure and formation energy", "method": {"name": "r²SCAN", "program": "dft", "known_error": "On alloys and other crystals with few anions or none in our tests, it missed measured formation enthalpies by 0.05 eV per atom and volumes by 1.5% on average."}, "notes": ["A learned potential took the relaxation's first steps, and DFT finished it. No distortion of lower symmetry was looked for, except any that an order of spins or orbitals brings, so the crystal may be unstable against one.", "The values with spin–orbit coupling rest on a further run, with no atom moved. All the others leave it out.", "The hull is built from a list of measured and predicted phases of these elements, in the same method. Most of those were relaxed by a learned potential and then loosely by DFT, which in a few left the potential's cell as it was.", "In our tests the cohesive energies of 22 transition metals missed by 0.4 eV per atom on average, and a compound carries its elements' errors in proportion.", "The states at the Fermi level are averaged over about 0.1 eV.", "The formation energy is relative to fcc Ca, fcc Pt and α-Ga.", "Our list of phases has no other structure of this formula, so none was compared."], "structure": {"cell": {"a": 4.269, "b": 10.27, "c": 6.948}, "sites": [["Ca", "4c", 0, 0.0722, 0.25], ["Pt", "4c", 0, 0.7897, 0.25], ["Ga", "8f", 0, 0.3558, 0.0555]], "relaxed_in": "r²SCAN", "before_relaxation": {"source": "a calculated one from the Materials Cloud three-dimensional crystals database, as copied in the data set Massive Atomic Diversity", "space_group": "Cmcm", "cell": {"a": 4.241, "b": 10.107, "c": 6.939}, "sites": [["Ca", "4c", 0, 0.0733, 0.25], ["Pt", "4c", 0, 0.7895, 0.25], ["Ga", "8f", 0, 0.3584, 0.0543]]}}, "values": {"formation_energy_eV_per_atom": -0.854, "energy_above_hull_meV_per_atom": 0, "cohesive_energy_eV_per_atom": 4.21, "band_gap_eV": 0.0, "states_at_fermi_level_per_eV_per_atom": 0.42, "unenhanced_sommerfeld_coefficient_mJ_per_K2_per_mol_of_atoms": 0.99, "density_g_per_cm3": 8.17, "volume_Å3_per_atom": 19.04, "magnetic_order": "none", "formation_energy_with_spin_orbit_eV_per_atom": -0.844, "band_gap_with_spin_orbit_eV": 0.0, "states_at_fermi_level_with_spin_orbit_per_eV_per_atom": 0.41, "dimensions_of_bonding": 3, "is_polar": false, "nearest_neighbours_Å": {"Pt–Ga": 2.6, "Ca–Pt": 2.9}, "neighbours": {"Ca": "3 Pt (1 at 2.90 and 2 at 3.09 Å) and 10 Ga (4 at 3.10, 2 at 3.21 and 4 at 3.36 Å)", "Pt": "6 Ga (2 at 2.60 and 4 at 2.62 Å) and 3 Ca (1 at 2.90 and 2 at 3.09 Å)", "Ga": "3 Pt (1 at 2.60 and 2 at 2.62 Å), 4 Ga (1 at 2.70, 1 at 3.06 and 2 at 3.14 Å) and 5 Ca (2 at 3.10, 1 at 3.21 and 2 at 3.36 Å)"}, "shortest_distances_of_other_pairs_Å": {"Ca–Ca": 3.78}, "lowest_mixture_of_other_formulas": [{"formula": "Ca2Pt3Ga5", "space_group": "Ibam", "share_of_atoms": 0.625, "formation_energy_eV_per_atom": -0.875, "structure_is_by_analogy": true}, {"formula": "CaGa2", "space_group": "P6_3/mmc", "share_of_atoms": 0.188, "formation_energy_eV_per_atom": -0.601, "structure_is_from": "the Materials Project"}, {"formula": "CaPtGa", "space_group": "Pnma", "share_of_atoms": 0.188, "formation_energy_eV_per_atom": -0.989, "structure_is_from": "the Materials Project"}], "energy_above_that_mixture_meV_per_atom": -9}, "notes_on_the_results": {"notes": ["The relaxed crystal is itself among the listed phases, one built by analogy with a form of CaNiGa₂.", "No moments survive from a start with parallel spins."]}, "run_times": {"relaxation_and_ground_state": ["r²SCAN single point, 4 runs (8 atoms): from 4 s (240 k-points, light settings) to 13 s (240 k-points, spin-polarised, light settings) on 4 vCPUs (AMD EPYC), summing to 38 s.", "r²SCAN relaxation (8 atoms, 240 k-points, 7 steps): 25 s on 16 vCPUs (Intel Xeon).", "r²SCAN single point with band energies (8 atoms, 288 k-points, bands at 262 k-points): 11 s on 16 vCPUs (Intel Xeon).", "r²SCAN single point with density of states (8 atoms, 144 k-points, 1,152-point k-mesh for the density of states): 11 s on 16 vCPUs (AMD EPYC).", "r²SCAN+SOC single point with density of states (8 atoms, 144 k-points, 1,152-point k-mesh for the density of states): 92 s on 16 vCPUs (AMD EPYC).", "Together these used 40 vCPU-minutes."]}}